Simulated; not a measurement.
{"formula": "Ca3NpHf2N6", "space_group": "C2/m", "property": "Mössbauer parameters", "of": {"nucleus": "237Np"}, "method": {"name": "r²SCAN", "program": "dft", "known_error": "In our tests its isomer shifts missed 6 measured ones by 6 mm/s on average, of a range of 92."}, "notes": ["The parameters are for atoms at rest. They are calculated with harder PAW data than usual. Velocities are for the γ ray of 59.54 keV. The coupling is eQVzz, for the ground level's tabulated quadrupole moment Q of +3886 mb (Stone, IAEA, INDC(NDS)-0833, 2021).", "The isomer shift is against NpAl₂, from the density at the nucleus by a straight line that is fitted to the measured shifts of 6 sites. So few sites, of which only one is in a metal, make the known error itself unsure. The one of Np(VI) was missed by 16 mm/s when it was left out of the fit. We haven't compared this nucleus's calculated couplings with measured ones.", "Spin–orbit coupling is left out, which can move the gradients at and beside Np and Hf. In our tests it moved some heavy elements' by next to nothing, and Bi's in Bi₂Se₃ by over half.", "The gradients are those of the magnetic state, whose order, uneven filling of the orbitals or slight distortion can give a site a gradient or an asymmetry that the structure's symmetry forbids.", "The remaining notes are on the crystal's structure and ground state.", "A partly filled 5f shell has several states in r²SCAN, and a calculation can end in one that is up to 0.1 eV per atom above the lowest, with another gap and another ranking of the magnetic orders. In our tests, r²SCAN's volumes for metals with moments on uranium, plutonium or americium ran from 6% too small to 15% too large.", "The ground state's moments on neptunium are the spins alone, without the orbital moments that spin–orbit coupling brings. The real moments on neptunium, and their order, may be quite different, and in many such metals they vanish.", "DFT can miss strong correlation in the 5f bands of neptunium, so the real states at the Fermi level may be quite different.", "r²SCAN can give a metal moments that are too large, or that the real one lacks, and can choose the wrong order."], "caution": "The crystal's structure or ground state is in some doubt; see the notes after the results.", "values": {"sites": {"Np": {"isomer_shift_mm_per_s": -16, "quadrupole_coupling_mm_per_s": null}}}, "structure": {"cell": {"a": 14.797, "b": 3.355, "c": 6.845, "beta": 104.42}, "sites": [["Ca", "2a", 0, 0, 0], ["Ca", "4i", 0.331, 0, 0.6678], ["Np", "2c", 0, 0, 0.5], ["Hf", "4i", 0.3305, 0, 0.1591], ["N", "4i", 0.1628, 0, 0.6132], ["N", "4i", 0.176, 0, 0.0654], ["N", "4i", 0.4869, 0, 0.257]], "relaxed_in": "r²SCAN", "starting_structure": "a calculated one from the Alexandria database"}, "ground_state": {"method": "r²SCAN", "program": "dft", "energy_above_hull_meV_per_atom": 18, "magnetic_order": "antiferromagnetic", "kind_of_order_is_decided_in_this_method": false}, "notes_on_the_results": {"notes": ["At Np the calculation gives a quadrupole coupling eQVzz of +88.21 mm/s, from Vzz = +45.1 at 50° to its shortest bond (to N) and η = 0.45, with Vzz in 10²¹ V/m².", "No quadrupole coupling is given as a value, since the f shell may be partly filled, and this calculation can't be relied on for which of its orbitals are filled.", "No hyperfine field is given, since at Np it usually comes mostly from the 5f electrons' orbital moment, which needs spin–orbit coupling.", "The remaining notes are on the crystal's structure and ground state.", "The magnetic order is undecided, since the lowest states are too close to rank with confidence.", "The ground state's bands, in r²SCAN, touch or overlap only slightly, and that functional can close a real gap."]}, "run_times": {"this_property": ["r²SCAN single point with electric field gradients, 2 runs (24 atoms, spin-polarised, 800 eV cutoff): 8.8 min (324 k-points) and 58 min (640 k-points) on 16 vCPUs (Intel Xeon)."]}}